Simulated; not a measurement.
{"formula": "KPuSn2F8", "space_group": "P-1", "property": "relaxed structure and formation energy", "method": {"name": "r²SCAN+U (U = 1 eV on Pu)", "program": "dft", "known_error": "On 18 oxides and halides of Np and Pu in our tests, each left out of the fit of its elements' energies, it missed measured formation enthalpies by 0.04 eV per atom on average, but, partly against estimated enthalpies, it put some halides 0.05 to 0.27 too low."}, "notes": ["A learned potential took the relaxation's first steps, and DFT finished it. No distortion of lower symmetry was looked for, except any that an order of spins or orbitals brings, so the crystal may be unstable against one.", "The values with spin–orbit coupling rest on a further run, with no atom moved and the spins started along c. All the others leave it out.", "The hull is built from a list of measured and predicted phases of these elements, in the same method. Most of those were relaxed by a learned potential and then loosely by DFT, which in a few left the potential's cell as it was.", "The energies of the metals with a U, and of O₂, F₂ and Cl₂, each have a shift that is fitted to measured formation enthalpies.", "The density takes Pu's mass number as 244.", "A label such as F1 counts that element's sites, in the structure's order.", "The formation energy is relative to bcc K, Pu's fitted energy, grey Sn and F₂'s fitted energy.", "Our list of phases has no other structure of this formula, so none was compared.", "The moments on plutonium are the spins alone, without the orbital moment, which opposes the spin and is usually as large or larger. The real moments on plutonium, and their order, may be quite different, or they may vanish. With five 5f electrons plutonium's real moment is about 1 μB at most, and with six it is zero, so a larger spin here doesn't mean a larger real moment.", "Plutonium has no stable isotope, so this crystal is radioactive.", "The formation energy isn't corrected for spin–orbit coupling.", "In our tests on NpO₂ and PuO₂, the gap in r²SCAN+U was 0.9 to 1.4 eV too narrow (against the measured gaps in McCleskey et al., J. Appl. Phys. 113, 013515, 2013).", "With spin–orbit coupling a gap in r²SCAN+U is usually too narrow, so it needn't be nearer the real one than the gap without.", "r²SCAN+U can choose the wrong magnetic order, or give one to a crystal that really has none."], "caution": "Some of these results are doubtful; see the notes after them.", "values": {"formation_energy_eV_per_atom": -3.084, "energy_above_hull_meV_per_atom": 74, "band_gap_eV": 2.15, "gap_is_direct": false, "least_direct_gap_eV": 2.16, "density_g_per_cm3": 5.17, "volume_Å3_per_atom": 17.99, "magnetic_order": "ferromagnetic", "kind_of_order_is_decided_in_this_method": false, "net_moment_μB_per_formula_unit": 5.0, "band_gap_with_spin_orbit_eV": 1.87, "dimensions_of_bonding": 2, "is_polar": false, "nearest_neighbours_Å": {"Sn–F": 2.06, "Pu–F": 2.22, "K–F": 2.6}, "neighbours": {"K": "8 F at 2.60 to 3.04 Å", "Pu": "8 F (2 at 2.22, 4 at 2.46 and 2 at 2.53 Å) [distorted PuF₈ hexagonal bipyramid]", "Sn": "4 F at 2.06 to 2.39 Å [SnF₄, all to one side, with angles of 67 to 129°]", "F1": "2 Sn at 2.32 and 2.39 Å, 1 Pu at 2.53 Å and 1 K at 3.04 Å", "F2": "1 Pu at 2.22 Å and 1 K at 2.60 Å", "F3": "1 Sn at 2.06 Å and 2 K at 2.74 and 2.76 Å", "F4": "1 Sn at 2.21 Å and 2 Pu at 2.46 Å"}, "lowest_mixture_of_other_formulas": [{"formula": "KSn2F5", "space_group": "P1", "share_of_atoms": 0.667, "formation_energy_eV_per_atom": -2.623, "structure_is_from": "the Materials Project"}, {"formula": "PuF3", "space_group": "P6_3cm", "share_of_atoms": 0.333, "formation_energy_eV_per_atom": -4.229, "structure_is_by_analogy": true}], "energy_above_that_mixture_meV_per_atom": 74}, "structure": {"cell": {"a": 4.253, "b": 6.18, "c": 8.236, "alpha": 85.92, "beta": 89.67, "gamma": 90.09}, "sites": [["K", "1a", 0, 0, 0], ["Pu", "1b", 0, 0, 0.5], ["Sn", "2i", 0.4958, 0.4632, 0.2462], ["F", "2i", 0.0041, 0.3017, 0.2765], ["F", "2i", 0.0043, 0.7973, 0.2882], ["F", "2i", 0.4979, 0.7329, 0.9452], ["F", "2i", 0.4987, 0.8172, 0.5714]], "relaxed_in": "r²SCAN+U (U = 1 eV on Pu)", "before_relaxation": {"source": "a calculated one from the Alexandria database", "left_out_as_compressed": true, "compared_with": "the relaxed cell, which is over 3% larger"}}, "notes_on_the_results": {"notes": ["Another state ties with parallel spins, which are shown by convention.", "The lowest orders that were compared lie within 1 meV per magnetic atom of each other, so in this method the crystal would order only below about 10 K, if at all, unless other pairs of spins couple more strongly.", "The crystal's relaxation moved far from the starting structure.", "The crystal's structure is within 0.1 Å of space group P2/m.", "Through its 8 F, Pu shares edges with 2 Pu and 4 Sn. Through its 4 F, Sn shares edges with 2 Pu, and corners with 2 Sn (Sn–F–Sn 129°). That count leaves out K.", "The strongest bonds, judged by their lengths, form layers, and the shortest contact between those is Sn–F at 2.89 Å.", "The magnetic order is undecided, since the lowest states are too close to rank with confidence.", "The gap depends on the order: in r²SCAN+U and on the same k-points, another state, with opposed spins and no net moment, has a gap that is 0.07 eV wider.", "Occupations of the f shells' natural orbitals, out of 1 for each spin, with U = 1 eV on Pu: Pu, majority 1.00 × 2, 0.99 × 3, 0.08, 0.04 and minority 0.05, 0.03 × 3, 0.01 × 3. These 5f orbitals are found without spin–orbit coupling, which would mix them, so the real states are combinations of them.", "The electrons with a U may settle in several states, and this is the lowest that a search found in this cell.", "The band gap is indirect, from the zone-boundary point k = (0.5, −0.5, 0) to the zone-boundary point k = (0, 0.5, 0). Both edges of the gap belong to the majority spin. The least direct gap within one spin lies at the zone-boundary point k = (0, 0.5, 0). Here k is in the reciprocal axes of the conventional cell."]}, "run_times": {"relaxation_and_ground_state": ["The learned potential PET-OMat, first guess at the structure, which DFT may not use (12 atoms): 15 s on 4 vCPUs (AMD EPYC).", "r²SCAN+U single point, 10 runs (12 atoms, spin-polarised): from 31 s (30 k-points, light settings) to 93 s (48 k-points) on 4 vCPUs (Intel Xeon), summing to 9.1 min.", "r²SCAN+U single point, 7 runs (24 atoms, spin-polarised, light settings): from 18 s to 37 s (both of those: 16 k-points) on 16 vCPUs (Intel Xeon), summing to 2.9 min.", "r²SCAN+U search for the lowest filling of the orbitals, 2 runs (12 atoms, 12 k-points, spin-polarised, light settings): 26 to 79 s each on 4 vCPUs (Intel Xeon).", "r²SCAN+U relaxation, unconverged, 2 runs (spin-polarised, 30 steps): 8.8 min (12 atoms, 48 k-points) and 15 min (24 atoms, 3×3×3 k-mesh) on 16 vCPUs (Intel Xeon).", "r²SCAN+U relaxation, 4 runs (spin-polarised): from 70 s (24 atoms, 3×3×3 k-mesh, 3 steps) to 3.7 min (24 atoms, 90 k-points, 2 steps) on 16 vCPUs (Intel Xeon), summing to 8.5 min.", "r²SCAN+U single point with band energies, 2 runs (12 atoms, 180 k-points, spin-polarised): 62 s (bands at 45 k-points) and 1.9 min (bands at 154 k-points) on 16 vCPUs (Intel Xeon).", "r²SCAN+U single point with band energies (12 atoms, 32 k-points, bands at 21 k-points, spin-polarised): 92 s on 4 vCPUs (Intel Xeon).", "r²SCAN+U+SOC single point with band energies, 2 runs (12 atoms, 32 k-points): 2.1 min (bands at 21 k-points) and 6.3 min (with a search for the band edges over many further k-points) on 16 vCPUs (Intel Xeon).", "Together these used 13 vCPU-hours."]}}